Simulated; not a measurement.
{"formula": "BiAl2S4", "space_group": "P4/nnc", "property": "point defect", "of": {"defect": "Br on S's site"}, "method": {"name": "DD-RSH-CAM supercell at one k-point, with the atoms held where r²SCAN left them after a search in PBEsol, and corrected for its size", "program": "VASP 6.6.1, with our DFT code for the band gap and the permittivities, and pydefect 0.10.1 for the correction", "known_error": "Seventeen donors' levels were 0.19 eV from measured ones on average, but the six deeper than 0.1 eV were 0.4 off and the worst 1.7."}, "notes": ["Charges from +1 to −1 were calculated, in a supercell of 56 atoms whose images lie 10.8 Å apart. There, at one mean-value k-point, away from Γ, VASP relaxed ten defect structures with PBEsol, and then, with r²SCAN, the best at each charge that the defect held. A relaxation stops, often at its first step in the second functional, once it is predicted to gain under 4 meV more in the first or 8 meV in the second, and that gain is counted. One that runs out of steps may have up to 50 meV left. The size correction (after Kumagai and Oba) uses a static permittivity of 7.6 to 15.8 by axis.", "VASP then ran DD-RSH-CAM on four of the defect's structures and on the perfect cell, with the atoms held. Those are the states that were stable in r²SCAN or might become so, and the hybrid hasn't tested any other charge. The valence-band top is the perfect cell's highest level, moved by r²SCAN's step from its k-point to the true top, and the gap of 3.8 eV is DD-RSH-CAM's by our DFT code. These values leave out spin–orbit coupling, which narrows the ground state's gap by 0.96 eV. DD-RSH-CAM's share of exact exchange falls from 100% at short range to 18% at long range, which is the inverse of the crystal's electronic permittivity, and is half way between at 0.4 Å.", "Only the nearest neighbours are listed, so longer bonds may be left out.", "The remaining notes are on the crystal's structure and ground state.", "Without spin–orbit coupling, the gap in r²SCAN of a compound of Pb, Bi or Po can be far wider than the real one, as it is in PbTe and Bi₂Te₃.", "With spin–orbit coupling a gap in r²SCAN is usually too narrow, so it needn't be nearer the real one than the gap without."], "structure": {"origin_choice": 2, "cell": {"a": 7.621, "c": 11.944}, "sites": [["Bi", "4e", 0.25, 0.25, 0.1188], ["Al", "4c", 0.25, 0.75, 0.75], ["Al", "4d", 0.25, 0.75, 0], ["S", "16k", 0.0895, 0.5944, 0.6251]], "relaxed_in": "r²SCAN", "starting_structure": "a calculated one from the Materials Project"}, "values": {"host_band_gap_eV": 3.82, "stable_charges": [1, -1], "further_charges_may_be_stable": true, "transition_levels": [{"charges": "+1/-1", "above_valence_band_eV": 2.81, "below_conduction_band_eV": 1.02}]}, "ground_state": {"method": "r²SCAN", "program": "our DFT code", "energy_above_hull_meV_per_atom": 0, "magnetic_order": "none"}, "notes_on_the_results": {"notes": ["As the Fermi level rises through the gap, the defect's charge goes from +1 to −1. (+1/−1) lies 2.81 eV above the valence-band top and 1.02 eV below the conduction-band bottom. It takes more than one electron at once, but there the charge 0 lies 0.08 eV higher, so near that a negative U isn't shown.", "Counting from the valence-band top, the study from r²SCAN's energies, in HSE06's gap of 3.4 eV, has (+1/0) at 2.31 eV; (0/−1) unsettled at 2.80 eV. That puts (+1/0) 1.07 eV below HSE06's conduction-band bottom. That study's energy at a charge of 0 isn't plain r²SCAN's, whose self-interaction tends to spread a carrier. The trapped electron's energy is taken from its orbital, as calculated in the same structure without that carrier.", "At a charge of +1, it has 2 Al at 2.48 Å, where S had 2 Al at 2.27 Å. At a charge of −1, it has 2 Al at 2.38 to 2.84 Å, where S had 2 Al at 2.27 Å, and lies 1.3 Å off the site.", "With self-interaction taken out, the study in r²SCAN traps an electron 1.07 eV from the conduction-band bottom, at a charge of 0. Methods can differ by half an eV or more on such a carrier, even on one structure."]}, "run_times": {"this_property": ["Our DFT code, r²SCAN DFPT permittivity and Born charges with their ground state (28 atoms, 18 k-points, further k-points of its own for the field's response): 33 s on 16 vCPUs (AMD EPYC).", "Our DFT code, RPA@r²SCAN dielectric matrix at one q-point with its ground state (28 atoms, 1 k-point, 2,894 empty bands, 100 eV screening cutoff): 2.0 min on 16 vCPUs (AMD EPYC).", "Our DFT code, DD-RSH-CAM single point (28 atoms, 18 k-points): 1.7 min on 32 vCPUs (AMD EPYC).", "Our DFT code, DD-RSH-CAM's screened stand-in single point with band energies (28 atoms, 18 k-points, bands at 4 k-points): 2.8 min on 32 vCPUs (AMD EPYC).", "Our DFT code, r²SCAN single point (28 atoms, 18 k-points): 14 s on 4 vCPUs (AMD EPYC).", "Our DFT code, HSE06 single point with band energies (28 atoms, 18 k-points, bands at 4 k-points): 2.2 min on 32 vCPUs (AMD EPYC).", "Our DFT code, r²SCAN single point with band energies (28 atoms, 32 k-points, bands at 4 k-points): 23 s on 4 vCPUs (AMD EPYC).", "Our DFT code, r²SCAN DFPT Γ-point phonons, permittivity and Born charges with their ground state (28 atoms, 18 k-points, further k-points of its own for the field's response): 62 s on 16 vCPUs (AMD EPYC).", "pydefect, finite-size charge corrections, 25 runs: 2 to 4 s each on 4 vCPUs, summing to 68 s.", "Its runs, timed or not, include those on the perfect crystal, and the semilocal search for the defect's structures."]}}